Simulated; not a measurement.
{"film": "organosilicate glass (SiCOH) with one methyl group to each Si", "gas": "HBr", "bond": "Si–CH₃", "reaction": "Si–CH₃ + HBr → Si–Br + CH₄", "method": "Plane-wave PAW DFT in VASP 6.6.1, at Γ, in fixed periodic cells with one molecule and no spin. The learned potential PET-MAD, with D3(BJ), proposed paths from each bond's roomiest sides, chose the bonds that DFT repeats, and chose the optimiser's steps. r²SCAN+rVV10 converged every minimum and saddle on its own forces at 400 eV, and relaxed down both sides of each saddle. Vibrations, and the energies that an outcome or a doubt quotes, are also at those settings. The other energies are single points at those structures, at 600 eV and with harder PAW datasets for most non-metals, in r²SCAN+rVV10, r²SCAN, rev-vdW-DF2 and PBE0-D3(BJ), of which the last three may prefer other structures. The top and the products were also tried as a triplet and with opposed spins, in r²SCAN+rVV10.", "cells": "The film is modelled by 5 periodic cells, with no surface, which were chosen from 12 for a low energy and a wide gap. Each was built from chosen groups, with no dangling bond, by Wooten, Winer and Weaire's bond switching on our own rough springs, at a chosen 1.3 g/cm³, so its chemistry is assumed, and a deposited film has more defects. The learned potential PET-MAD-S 1.6 then relaxed each, with or without a brief anneal, and kept whichever of 70 or more local disturbances lowered it, and r²SCAN+rVV10 relaxed it to zero stress. This record uses 3 of them, with their atoms relaxed again in VASP.", "atoms_in_a_cell": {"Si": 22, "C": 22, "O": 33, "H": 66}, "check_against_measurements": "These reactions missed our check against the literature, which is thin, and covers only H₂O and H₂ at Si–O, Ge–O, Si–Si and Si–N. With zero-point energies, r²SCAN+rVV10's lowest energies of reaction were 0.5 to 1.6 eV under four measured enthalpies, in silica, a sodium silicate and amorphous silicon, with one sign right. That mean error of 1.1 eV, or 530% of their size, misses both our first mark of 35% and the looser 0.3 eV that replaced it. Looking afterwards, we found each measured value between our lowest and typical ones, so these quickly made cells' most strained bonds are probably weaker than those that such measurements see. Only two of three measured orders were right, as H₂ came out harder to free from silicon than from its nitride. Two barriers met their mark of 25% on average, which says little: H₂'s release from silicon was 36% too high, and SiO₂'s typical barrier for H₂O matched a value that a model only extrapolates from the growth of cracks.", "known_errors": "In 14 such reactions of small molecules, all four functionals put the top too low against CCSD(T), by 0.16 to 0.23 eV on average (12 to 18%). So their agreement doesn't bound the error, and a rate may be 10³ to 10⁴ times too high at 25 °C, though tunnelling would raise the true one. Their energies of reaction were 0.03 to 0.05 eV off (4 to 8%). At 26 bonds in films, none of them a sulphide or selenide, our second DFT code agreed in r²SCAN+rVV10 to about 0.01 eV (1 to 2%). So did a 2×2×2 mesh, but for In₂O₃ and silicon's Si–Si, where it was 0.05 to 0.08 eV higher (3 to 13%). The search can miss the molecule's lowest pose near a bond, which leaves a barrier too low. The rest is by the learned potential. In a cell twice as wide, tops moved by 0.05 eV on average (3%) and products by 0.08 eV (13%), mostly down. The choice of random bonds leaves a typical value unsure by about 0.2 eV (11% of a top, and 27% of an energy of reaction), and a lowest value depends on these cells' few most strained bonds. In eight cases of silicon's compounds with no metal, a search with twice the effort moved no lowest or median top or energy of reaction by over 0.07 eV (7% of their mean size).", "definitions": "The molecule H–Y splits across one of the film's bonds M–X, to give M–Y and X–H. Here M is Si, X is C, and Y is the molecule's Br. Energies over the free gas include the strain of making room in a cell of fixed volume, which a surface would spare, and which can outweigh the bonds' own energies in a dense film or for a large molecule. The molecule reacts alone, inside the film. A second molecule, a surface, a charge or a radical can lower the barrier greatly. Other reactions, as where H goes to an atom that isn't bonded to M, weren't searched, and may be easier or end lower. These products too may lie lower once they have moved further apart. The top is the path's highest saddle, and the barrier counts from the lowest minimum found before it, which is usually the intact molecule near the bond or bound to M. Its way through the film to that minimum isn't included, and may be the slower step. The potential also proposed other forms of the molecule and of the products near the path's two ends, and the ways between those and the path weren't followed. The energy of reaction is that of the products' lowest form found, with the molecule that leaves taken to the gas. Where the film relaxed lower once the gas was taken away, energies count from that. Rates are for one bond, by harmonic transition-state theory, with no tunnelling or back reaction. Only the molecule, M, X and X's own H vibrate, none more softly than 60 cm⁻¹. A prefactor goes with the barrier as given, and so holds the zero-point term. The rate at 1 bar is the rate once there times the chance that a molecule is there, in equilibrium with an ideal gas, and free energies have each gas at 1 bar. The film needn't last at these temperatures.", "search": "The cells have 66 such bonds. The potential searched 24 at random, and 24 more whose tops or products were their cell's lowest in a quicker look at the rest. At the random ones it found a saddle at 24. Those counts aren't DFT's.", "summary_eV": {"the lowest top over the free gas": {"r²SCAN+rVV10": 0.98, "r²SCAN": 1.28, "rev-vdW-DF2": 1.0, "PBE0-D3(BJ)": 1.04}, "the barrier at the bond with the lowest top": {"r²SCAN+rVV10": 1.31, "r²SCAN": 1.32, "rev-vdW-DF2": 1.31, "PBE0-D3(BJ)": 1.38}, "the lowest energy of reaction": {"r²SCAN+rVV10": -1.2, "r²SCAN": -1.17, "rev-vdW-DF2": -1.15, "PBE0-D3(BJ)": -1.19}, "a typical top over the free gas": {"r²SCAN+rVV10": 1.53, "r²SCAN": 1.8, "rev-vdW-DF2": 1.56, "PBE0-D3(BJ)": 1.58, "note": "It's over 3 bonds."}, "a typical barrier": {"r²SCAN+rVV10": 1.77, "r²SCAN": 1.77, "rev-vdW-DF2": 1.78, "PBE0-D3(BJ)": 1.83, "note": "It's over 3 bonds."}, "a typical energy of reaction": {"r²SCAN+rVV10": -1.02, "r²SCAN": -0.99, "rev-vdW-DF2": -0.96, "PBE0-D3(BJ)": -1.01, "note": "It's over 3 bonds."}}, "methods_agree_on": {"the sign of the lowest energy of reaction": true, "the sign of a typical energy of reaction": true, "the order of the bonds' tops": true, "the order of their energies of reaction": true}, "bonds": [{"cell": 1, "atoms_M_and_X": [5, 23], "chosen_for": "being typical", "outcome": "The path has one saddle. The barrier counts from another minimum of the molecule's, which lies 0.08 eV under the path's start.", "over_the_free_gas_and_the_bare_film_eV": {"before the top": {"r²SCAN+rVV10": -0.14, "r²SCAN": 0.14, "rev-vdW-DF2": -0.07, "PBE0-D3(BJ)": -0.14}, "top": {"r²SCAN+rVV10": 1.58, "r²SCAN": 1.86, "rev-vdW-DF2": 1.63, "PBE0-D3(BJ)": 1.61}, "products": {"r²SCAN+rVV10": -1.03, "r²SCAN": -1.0, "rev-vdW-DF2": -0.97, "PBE0-D3(BJ)": -1.03}}, "barrier_eV": {"r²SCAN+rVV10": 1.72, "r²SCAN": 1.72, "rev-vdW-DF2": 1.69, "PBE0-D3(BJ)": 1.76}, "r²SCAN+rVV10": {"zero-point_energies_to_add_eV": {"before the top": 0.06, "top": 0.09, "products": 0.07}, "top's_imaginary_wavenumber_with_the_rest_of_the_film_held_per_cm": 217, "bare_film": {"M's_neighbours_Å": "O 1.63, O 1.63, O 1.63, C 1.84", "X's_neighbours_Å": "H 1.09, H 1.09, H 1.09, Si 1.84", "angles_at_X_from_M_degrees": [111, 111, 111], "distances_Å": {"M–X": 1.84}, "Bader_charges": {"M": 3.16, "X": -0.75}, "gap_at_Γ_eV": {"r²SCAN+rVV10": 5.91, "PBE0-D3(BJ)": 7.65}}, "before the top": {"distances_Å": {"M–X": 1.84, "M–Y": 4.06, "Y–H": 1.46, "X–H": 4.41}, "Bader_charges": {"M": 3.16, "X": -0.74, "Y": -0.26, "H": 0.25}, "Y's_neighbours_Å": "H 1.46", "gap_at_Γ_eV": {"r²SCAN+rVV10": 5.83, "PBE0-D3(BJ)": 7.55}}, "top": {"distances_Å": {"M–X": 2.34, "M–Y": 2.95, "Y–H": 2.28, "X–H": 1.15}, "Bader_charges": {"M": 3.15, "X": -0.27, "Y": -0.7, "H": -0.05}, "gap_at_Γ_eV": {"r²SCAN+rVV10": 3.98, "PBE0-D3(BJ)": 5.57}}, "products": {"distances_Å": {"M–Y": 2.21}, "Bader_charges": {"M": 3.16, "Y": -0.71}, "Y's_neighbours_Å": "Si 2.21", "gap_at_Γ_eV": {"r²SCAN+rVV10": 5.88, "PBE0-D3(BJ)": 7.57}}, "atoms_about_M_at_the_top_Å": "Si(M) 0.00 0.00 0.00; O -0.76 -0.10 -1.37; O 0.87 1.21 0.56; O -1.06 -0.37 1.17; H(H) 1.08 -1.43 -0.34; C(X) 1.09 -1.96 0.68; H 1.20 -1.33 1.56; H 0.28 -2.67 0.80; Br(Y) 2.31 -0.21 -1.83; H 2.05 -2.43 0.48; H 0.57 -3.08 -2.72; H 1.01 -1.69 -3.70; H 3.13 2.66 -1.66; H 2.83 -2.19 2.92; H 3.41 -0.96 -4.20", "rates": {"25 °C": {"log10_prefactor_per_s": 12.3, "log10_rate_once_there_per_s": -16.8, "log10_rate_at_1_bar_per_s": -22.7, "its_range_over_the_methods": [-27.4, -22.7], "free_energy_of_reaction_eV": -0.92}, "400 °C": {"log10_prefactor_per_s": 12.8, "log10_rate_once_there_per_s": -0.1, "log10_rate_at_1_bar_per_s": -6.8, "its_range_over_the_methods": [-8.9, -6.8], "free_energy_of_reaction_eV": -0.87}, "900 °C": {"log10_prefactor_per_s": 12.9, "log10_rate_once_there_per_s": 5.6, "log10_rate_at_1_bar_per_s": -1.3, "its_range_over_the_methods": [-2.5, -1.3], "free_energy_of_reaction_eV": -0.78}}}}, {"cell": 1, "atoms_M_and_X": [13, 32], "chosen_for": "being typical", "outcome": "The path has one saddle. The barrier counts from another minimum of the molecule's, which lies 0.15 eV under the path's start.", "over_the_free_gas_and_the_bare_film_eV": {"before the top": {"r²SCAN+rVV10": -0.12, "r²SCAN": 0.18, "rev-vdW-DF2": -0.11, "PBE0-D3(BJ)": -0.1}, "top": {"r²SCAN+rVV10": 1.52, "r²SCAN": 1.8, "rev-vdW-DF2": 1.55, "PBE0-D3(BJ)": 1.59}, "products": {"r²SCAN+rVV10": -1.02, "r²SCAN": -0.99, "rev-vdW-DF2": -0.96, "PBE0-D3(BJ)": -1.01}}, "barrier_eV": {"r²SCAN+rVV10": 1.64, "r²SCAN": 1.62, "rev-vdW-DF2": 1.66, "PBE0-D3(BJ)": 1.7}, "r²SCAN+rVV10": {"zero-point_energies_to_add_eV": {"before the top": 0.05, "top": 0.06, "products": 0.08}, "top's_imaginary_wavenumber_with_the_rest_of_the_film_held_per_cm": 236, "bare_film": {"M's_neighbours_Å": "O 1.62, O 1.63, O 1.63, C 1.84", "X's_neighbours_Å": "H 1.09, H 1.10, H 1.10, Si 1.84", "angles_at_X_from_M_degrees": [111, 111, 111], "distances_Å": {"M–X": 1.84}, "Bader_charges": {"M": 3.16, "X": -0.74}, "gap_at_Γ_eV": {"r²SCAN+rVV10": 5.91, "PBE0-D3(BJ)": 7.65}}, "before the top": {"distances_Å": {"M–X": 1.83, "M–Y": 5.38, "Y–H": 1.46, "X–H": 4.31}, "Bader_charges": {"M": 3.16, "X": -0.75, "Y": -0.27, "H": 0.26}, "Y's_neighbours_Å": "H 1.46", "gap_at_Γ_eV": {"r²SCAN+rVV10": 5.92, "PBE0-D3(BJ)": 7.61}}, "top": {"distances_Å": {"M–X": 2.25, "M–Y": 3.0, "Y–H": 2.04, "X–H": 1.2}, "Bader_charges": {"M": 3.16, "X": -0.4, "Y": -0.66, "H": 0.03}, "gap_at_Γ_eV": {"r²SCAN+rVV10": 4.25, "PBE0-D3(BJ)": 5.8}}, "products": {"distances_Å": {"M–Y": 2.21}, "Bader_charges": {"M": 3.16, "Y": -0.71}, "Y's_neighbours_Å": "Si 2.21", "gap_at_Γ_eV": {"r²SCAN+rVV10": 5.9, "PBE0-D3(BJ)": 7.65}}, "atoms_about_M_at_the_top_Å": "Si(M) 0.00 0.00 0.00; O -0.01 -0.14 -1.59; O 0.96 1.08 0.69; O -1.50 0.30 0.48; H(H) 0.70 -1.57 0.55; C(X) -0.28 -1.92 1.15; H -1.14 -2.21 0.55; H -0.56 -1.39 2.06; Si -0.93 0.51 -2.80; Br(Y) 2.51 -1.60 -0.40; H 0.29 -2.82 1.41; H 2.37 0.71 -2.30; H 1.85 -2.69 3.06; H 4.58 -3.25 -1.56", "rates": {"25 °C": {"log10_prefactor_per_s": 12.2, "log10_rate_once_there_per_s": -15.5, "log10_rate_at_1_bar_per_s": -21.4, "its_range_over_the_methods": [-26.1, -21.4], "free_energy_of_reaction_eV": -0.91}, "400 °C": {"log10_prefactor_per_s": 12.4, "log10_rate_once_there_per_s": 0.1, "log10_rate_at_1_bar_per_s": -6.4, "its_range_over_the_methods": [-8.5, -6.4], "free_energy_of_reaction_eV": -0.87}, "900 °C": {"log10_prefactor_per_s": 12.4, "log10_rate_once_there_per_s": 5.4, "log10_rate_at_1_bar_per_s": -1.2, "its_range_over_the_methods": [-2.4, -1.2], "free_energy_of_reaction_eV": -0.78}}}}, {"cell": 2, "atoms_M_and_X": [8, 30], "chosen_for": "low products", "outcome": "The path has one saddle. The barrier counts from another minimum of the molecule's, which lies 0.40 eV under the path's start.", "over_the_free_gas_and_the_bare_film_eV": {"before the top": {"r²SCAN+rVV10": -0.32, "r²SCAN": -0.04, "rev-vdW-DF2": -0.31, "PBE0-D3(BJ)": -0.34}, "top": {"r²SCAN+rVV10": 1.05, "r²SCAN": 1.36, "rev-vdW-DF2": 1.1, "PBE0-D3(BJ)": 1.13}, "products": {"r²SCAN+rVV10": -1.2, "r²SCAN": -1.17, "rev-vdW-DF2": -1.15, "PBE0-D3(BJ)": -1.19}}, "barrier_eV": {"r²SCAN+rVV10": 1.37, "r²SCAN": 1.4, "rev-vdW-DF2": 1.4, "PBE0-D3(BJ)": 1.48}, "r²SCAN+rVV10": {"zero-point_energies_to_add_eV": {"before the top": 0.03, "top": 0.09, "products": 0.09}, "top's_imaginary_wavenumber_with_the_rest_of_the_film_held_per_cm": 140, "bare_film": {"M's_neighbours_Å": "O 1.64, O 1.64, C 1.85, C 1.85", "X's_neighbours_Å": "H 1.09, H 1.10, H 1.10, Si 1.85", "angles_at_X_from_M_degrees": [111, 111, 112], "distances_Å": {"M–X": 1.85}, "Bader_charges": {"M": 3.04, "X": -0.73}, "gap_at_Γ_eV": {"r²SCAN+rVV10": 5.89, "PBE0-D3(BJ)": 7.66}}, "before the top": {"distances_Å": {"M–X": 1.85, "M–Y": 4.23, "Y–H": 1.43, "X–H": 4.17}, "Bader_charges": {"M": 3.04, "X": -0.74, "Y": -0.16, "H": 0.18}, "Y's_neighbours_Å": "H 1.43", "gap_at_Γ_eV": {"r²SCAN+rVV10": 5.86, "PBE0-D3(BJ)": 7.67}}, "top": {"distances_Å": {"M–X": 2.29, "M–Y": 3.37, "Y–H": 2.11, "X–H": 1.19}, "Bader_charges": {"M": 3.01, "X": -0.34, "Y": -0.72, "H": 0.03}, "gap_at_Γ_eV": {"r²SCAN+rVV10": 4.14, "PBE0-D3(BJ)": 5.7}}, "products": {"distances_Å": {"M–Y": 2.24}, "Bader_charges": {"M": 3.01, "Y": -0.72}, "Y's_neighbours_Å": "Si 2.24", "gap_at_Γ_eV": {"r²SCAN+rVV10": 5.92, "PBE0-D3(BJ)": 7.7}}, "atoms_about_M_at_the_top_Å": "Si(M) 0.00 0.00 0.00; O -1.14 -0.42 -1.03; O 0.30 -1.27 0.93; C 1.38 0.98 -0.69; H(H) -0.86 1.37 0.93; H 0.71 0.69 2.07; C(X) -0.23 1.23 1.92; H 0.97 1.91 -1.10; H 1.88 0.44 -1.50; H 2.13 1.24 0.07; H -0.98 0.89 2.64; H 2.53 -1.46 0.48; H -0.03 2.30 2.02; Br(Y) -2.13 2.59 -0.22; H -1.09 2.06 -2.92; H -4.76 1.59 0.30; H -2.92 4.95 -1.73", "rates": {"25 °C": {"log10_prefactor_per_s": 11.1, "log10_rate_once_there_per_s": -12.0, "log10_rate_at_1_bar_per_s": -13.8, "its_range_over_the_methods": [-19.1, -13.8], "free_energy_of_reaction_eV": -1.08}, "400 °C": {"log10_prefactor_per_s": 11.4, "log10_rate_once_there_per_s": 1.2, "log10_rate_at_1_bar_per_s": -3.1, "its_range_over_the_methods": [-5.5, -3.1], "free_energy_of_reaction_eV": -1.04}, "900 °C": {"log10_prefactor_per_s": 11.5, "log10_rate_once_there_per_s": 5.6, "log10_rate_at_1_bar_per_s": 0.6, "its_range_over_the_methods": [-0.7, 0.6], "free_energy_of_reaction_eV": -0.94}}}}, {"cell": 2, "atoms_M_and_X": [8, 32], "chosen_for": "a low top", "outcome": "The path has one saddle.", "over_the_free_gas_and_the_bare_film_eV": {"before the top": {"r²SCAN+rVV10": -0.32, "r²SCAN": -0.04, "rev-vdW-DF2": -0.31, "PBE0-D3(BJ)": -0.34}, "top": {"r²SCAN+rVV10": 0.98, "r²SCAN": 1.28, "rev-vdW-DF2": 1.0, "PBE0-D3(BJ)": 1.04}, "products": {"r²SCAN+rVV10": -1.13, "r²SCAN": -1.09, "rev-vdW-DF2": -1.07, "PBE0-D3(BJ)": -1.12}}, "barrier_eV": {"r²SCAN+rVV10": 1.31, "r²SCAN": 1.32, "rev-vdW-DF2": 1.31, "PBE0-D3(BJ)": 1.38}, "r²SCAN+rVV10": {"zero-point_energies_to_add_eV": {"before the top": 0.05, "top": 0.09, "products": 0.08}, "top's_imaginary_wavenumber_with_the_rest_of_the_film_held_per_cm": 127, "bare_film": {"M's_neighbours_Å": "O 1.64, O 1.64, C 1.85, C 1.85", "X's_neighbours_Å": "H 1.10, H 1.10, H 1.10, Si 1.85", "angles_at_X_from_M_degrees": [111, 111, 113], "distances_Å": {"M–X": 1.85}, "Bader_charges": {"M": 3.04, "X": -0.73}, "gap_at_Γ_eV": {"r²SCAN+rVV10": 5.89, "PBE0-D3(BJ)": 7.66}}, "before the top": {"distances_Å": {"M–X": 1.85, "M–Y": 4.23, "Y–H": 1.43, "X–H": 3.12}, "Bader_charges": {"M": 3.04, "X": -0.75, "Y": -0.16, "H": 0.18}, "Y's_neighbours_Å": "H 1.43", "gap_at_Γ_eV": {"r²SCAN+rVV10": 5.86, "PBE0-D3(BJ)": 7.67}}, "top": {"distances_Å": {"M–X": 2.31, "M–Y": 3.01, "Y–H": 2.14, "X–H": 1.17}, "Bader_charges": {"M": 2.98, "X": -0.3, "Y": -0.69, "H": 0.0}, "gap_at_Γ_eV": {"r²SCAN+rVV10": 4.17, "PBE0-D3(BJ)": 5.74}}, "products": {"distances_Å": {"M–Y": 2.22}, "Bader_charges": {"M": 3.01, "Y": -0.71}, "Y's_neighbours_Å": "Si 2.22", "gap_at_Γ_eV": {"r²SCAN+rVV10": 5.94, "PBE0-D3(BJ)": 7.71}}, "atoms_about_M_at_the_top_Å": "Si(M) 0.00 0.00 0.00; O 0.56 -1.24 0.85; O -0.53 -0.61 -1.40; H(H) 1.56 0.94 -0.09; C -1.33 1.12 0.60; C(X) 1.82 0.75 -1.21; H -2.28 0.76 0.18; H -1.35 1.12 1.69; H -1.15 2.14 0.27; H 1.93 -0.28 -1.56; H 1.26 1.38 -1.89; Br(Y) 1.51 1.80 1.88; H 2.82 1.19 -1.05; H 2.88 -1.46 0.51; H 0.56 0.92 -3.89; H 3.93 -0.14 1.00; H 4.15 1.59 2.99", "rates": {"25 °C": {"log10_prefactor_per_s": 11.5, "log10_rate_once_there_per_s": -10.6, "log10_rate_at_1_bar_per_s": -12.8, "its_range_over_the_methods": [-17.8, -12.8], "free_energy_of_reaction_eV": -1.02}, "400 °C": {"log10_prefactor_per_s": 11.9, "log10_rate_once_there_per_s": 2.1, "log10_rate_at_1_bar_per_s": -2.6, "its_range_over_the_methods": [-4.8, -2.6], "free_energy_of_reaction_eV": -0.98}, "900 °C": {"log10_prefactor_per_s": 11.9, "log10_rate_once_there_per_s": 6.3, "log10_rate_at_1_bar_per_s": 0.9, "its_range_over_the_methods": [-0.3, 0.9], "free_energy_of_reaction_eV": -0.9}}}}, {"cell": 3, "atoms_M_and_X": [6, 26], "chosen_for": "being typical", "outcome": "The path has one saddle. The barrier counts from another minimum of the molecule's, which lies 0.20 eV under the path's start.", "over_the_free_gas_and_the_bare_film_eV": {"before the top": {"r²SCAN+rVV10": -0.48, "r²SCAN": -0.23, "rev-vdW-DF2": -0.5, "PBE0-D3(BJ)": -0.51}, "top": {"r²SCAN+rVV10": 1.48, "r²SCAN": 1.75, "rev-vdW-DF2": 1.5, "PBE0-D3(BJ)": 1.54}, "products": {"r²SCAN+rVV10": -1.02, "r²SCAN": -0.99, "rev-vdW-DF2": -0.94, "PBE0-D3(BJ)": -1.0}}, "barrier_eV": {"r²SCAN+rVV10": 1.96, "r²SCAN": 1.98, "rev-vdW-DF2": 2.0, "PBE0-D3(BJ)": 2.05}, "r²SCAN+rVV10": {"zero-point_energies_to_add_eV": {"before the top": 0.05, "top": 0.08, "products": 0.08}, "top's_imaginary_wavenumber_with_the_rest_of_the_film_held_per_cm": 147, "bare_film": {"M's_neighbours_Å": "O 1.62, O 1.62, O 1.63, C 1.84", "X's_neighbours_Å": "H 1.09, H 1.09, H 1.10, Si 1.84", "angles_at_X_from_M_degrees": [109, 112, 112], "distances_Å": {"M–X": 1.84}, "Bader_charges": {"M": 3.15, "X": -0.77}, "gap_at_Γ_eV": {"r²SCAN+rVV10": 5.89, "PBE0-D3(BJ)": 7.6}}, "before the top": {"distances_Å": {"M–X": 1.84, "M–Y": 5.99, "Y–H": 1.46, "X–H": 5.32}, "Bader_charges": {"M": 3.15, "X": -0.76, "Y": -0.29, "H": 0.26}, "Y's_neighbours_Å": "H 1.46", "gap_at_Γ_eV": {"r²SCAN+rVV10": 5.96, "PBE0-D3(BJ)": 7.72}}, "top": {"distances_Å": {"M–X": 2.34, "M–Y": 2.99, "Y–H": 2.14, "X–H": 1.17}, "Bader_charges": {"M": 3.15, "X": -0.3, "Y": -0.68, "H": -0.07}, "gap_at_Γ_eV": {"r²SCAN+rVV10": 3.97, "PBE0-D3(BJ)": 5.53}}, "products": {"distances_Å": {"M–Y": 2.21}, "Bader_charges": {"M": 3.15, "Y": -0.71}, "Y's_neighbours_Å": "Si 2.21", "gap_at_Γ_eV": {"r²SCAN+rVV10": 5.92, "PBE0-D3(BJ)": 7.63}}, "atoms_about_M_at_the_top_Å": "Si(M) 0.00 0.00 0.00; O 1.37 0.08 0.78; O -0.80 1.33 0.40; O -0.05 -0.13 -1.59; H(H) -0.82 -1.50 0.56; C(X) -1.71 -1.07 1.18; H -1.44 -0.47 2.05; H -2.52 -0.62 0.61; Si 0.79 0.73 -2.74; Br(Y) 0.68 -2.91 -0.03; H -1.96 -2.09 1.49; H -2.46 -1.30 -1.90; H 1.21 -2.77 -2.78", "rates": {"25 °C": {"log10_prefactor_per_s": 11.9, "log10_rate_once_there_per_s": -21.3, "log10_rate_at_1_bar_per_s": -21.4, "its_range_over_the_methods": [-25.5, -21.4], "free_energy_of_reaction_eV": -0.91}, "400 °C": {"log10_prefactor_per_s": 12.3, "log10_rate_once_there_per_s": -2.3, "log10_rate_at_1_bar_per_s": -6.1, "its_range_over_the_methods": [-8.2, -6.1], "free_energy_of_reaction_eV": -0.87}, "900 °C": {"log10_prefactor_per_s": 12.5, "log10_rate_once_there_per_s": 4.0, "log10_rate_at_1_bar_per_s": -1.0, "its_range_over_the_methods": [-2.1, -1.0], "free_energy_of_reaction_eV": -0.8}}}}, {"cell": 3, "atoms_M_and_X": [22, 29], "chosen_for": "a low top", "outcome": "The path has one saddle.", "over_the_free_gas_and_the_bare_film_eV": {"before the top": {"r²SCAN+rVV10": -0.49, "r²SCAN": -0.23, "rev-vdW-DF2": -0.5, "PBE0-D3(BJ)": -0.51}, "top": {"r²SCAN+rVV10": 1.0, "r²SCAN": 1.28, "rev-vdW-DF2": 0.98, "PBE0-D3(BJ)": 1.07}, "products": {"r²SCAN+rVV10": -0.98, "r²SCAN": -0.94, "rev-vdW-DF2": -0.91, "PBE0-D3(BJ)": -0.95}}, "barrier_eV": {"r²SCAN+rVV10": 1.49, "r²SCAN": 1.51, "rev-vdW-DF2": 1.48, "PBE0-D3(BJ)": 1.58}, "r²SCAN+rVV10": {"zero-point_energies_to_add_eV": {"before the top": 0.05, "top": 0.09, "products": 0.08}, "top's_imaginary_wavenumber_with_the_rest_of_the_film_held_per_cm": 86, "bare_film": {"M's_neighbours_Å": "O 1.62, O 1.64, O 1.65, C 1.84", "X's_neighbours_Å": "H 1.09, H 1.10, H 1.10, Si 1.84", "angles_at_X_from_M_degrees": [111, 111, 112], "distances_Å": {"M–X": 1.84}, "Bader_charges": {"M": 3.14, "X": -0.73}, "gap_at_Γ_eV": {"r²SCAN+rVV10": 5.89, "PBE0-D3(BJ)": 7.6}}, "before the top": {"distances_Å": {"M–X": 1.83, "M–Y": 3.89, "Y–H": 1.47, "X–H": 3.24}, "Bader_charges": {"M": 3.14, "X": -0.78, "Y": -0.29, "H": 0.27}, "Y's_neighbours_Å": "H 1.47", "gap_at_Γ_eV": {"r²SCAN+rVV10": 5.96, "PBE0-D3(BJ)": 7.72}}, "top": {"distances_Å": {"M–X": 2.32, "M–Y": 2.94, "Y–H": 2.21, "X–H": 1.16}, "Bader_charges": {"M": 3.13, "X": -0.28, "Y": -0.69, "H": -0.07}, "gap_at_Γ_eV": {"r²SCAN+rVV10": 4.21, "PBE0-D3(BJ)": 5.79}}, "products": {"distances_Å": {"M–Y": 2.21}, "Bader_charges": {"M": 3.13, "Y": -0.7}, "Y's_neighbours_Å": "Si 2.21", "gap_at_Γ_eV": {"r²SCAN+rVV10": 5.92, "PBE0-D3(BJ)": 7.64}}, "atoms_about_M_at_the_top_Å": "Si(M) 0.00 0.00 0.00; O 1.23 -0.74 -0.67; O -1.05 -0.67 1.02; O -0.94 0.58 -1.21; H(H) 0.76 1.30 0.97; C(X) 0.59 2.23 0.29; H 1.01 2.20 -0.71; H -0.42 2.64 0.32; Br(Y) 1.59 -0.09 2.47; Si -2.56 -0.16 1.47; Si -2.51 1.04 -1.25; H 1.25 2.82 0.93; H 3.67 -1.65 1.12; H 2.27 2.05 4.28", "rates": {"25 °C": {"log10_prefactor_per_s": 11.7, "log10_rate_once_there_per_s": -13.5, "log10_rate_at_1_bar_per_s": -13.7, "its_range_over_the_methods": [-17.9, -13.4], "free_energy_of_reaction_eV": -0.87}, "400 °C": {"log10_prefactor_per_s": 12.2, "log10_rate_once_there_per_s": 1.1, "log10_rate_at_1_bar_per_s": -2.8, "its_range_over_the_methods": [-4.8, -2.6], "free_energy_of_reaction_eV": -0.84}, "900 °C": {"log10_prefactor_per_s": 12.4, "log10_rate_once_there_per_s": 6.0, "log10_rate_at_1_bar_per_s": 0.9, "its_range_over_the_methods": [-0.3, 1.0], "free_energy_of_reaction_eV": -0.76}}}}], "run_times": ["r²SCAN+rVV10 relaxation of the film alone, in VASP, 3 runs (143 atoms): 249 to 513 s each on 16 vCPUs (Intel Xeon).", "a search for the reaction's paths with the learned potential PET-MAD and D3(BJ), 3 runs (145 atoms): 6,176 to 6,610 s each on 8 vCPUs (AMD EPYC, Intel Xeon).", "r²SCAN+rVV10 search for the saddle and its two sides, in VASP, with the learned potential PET-MAD choosing the steps, 6 runs (145 atoms): 1,809 to 3,123 s each on 16 vCPUs (AMD EPYC).", "r²SCAN+rVV10 relaxation of the products, in VASP, with the learned potential PET-MAD choosing the steps, 12 runs (140 atoms): 163 to 718 s each on 16 vCPUs (AMD EPYC, Intel Xeon).", "single points in r²SCAN+rVV10, then rev-vdW-DF2, then r²SCAN, then PBE0-D3(BJ), in VASP, 23 runs (2 to 145 atoms): 166 to 1,461 s each on 16 vCPUs (AMD EPYC, Intel Xeon).", "r²SCAN+rVV10 vibrations of the reacting atoms, by finite differences, in VASP, 24 runs (140 to 145 atoms): 533 to 2,369 s each on 16 vCPUs (AMD EPYC, Intel Xeon).", "r²SCAN+rVV10 single points with no spin, opposed spins and as a triplet, in VASP, 12 runs (140 to 145 atoms): 353 to 880 s each on 16 vCPUs (AMD EPYC, Intel Xeon).", "r²SCAN+rVV10 relaxation of the film once the gas is taken out, in VASP, with the learned potential PET-MAD choosing the steps, 6 runs (143 atoms): 426 to 1,602 s each on 16 vCPUs (AMD EPYC, Intel Xeon).", "r²SCAN+rVV10 relaxation and vibrations of the free gas, in VASP, 2 runs (2 to 5 atoms): 370 to 632 s each on 16 vCPUs (AMD EPYC, Intel Xeon)."]}